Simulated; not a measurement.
{"formula": "Na3Ho3SnS8", "space_group": "R-3m", "property": "relaxed structure and formation energy", "method": {"name": "r²SCAN", "program": "our DFT code", "known_error": "On compounds of trivalent lanthanides with 4f in the core in our tests, it missed measured volumes by 1.5% and five formation enthalpies by 0.1 eV per atom on average. Its competing phases and elements may have used any of our builds. Put on one zero, their energies agreed within 0.13 meV per atom in nine of ten, but about one magnetic run in fifty ended in another state."}, "notes": ["A learned potential took the relaxation's first steps, and DFT finished it. No distortion of lower symmetry was looked for, except any that an order of spins or orbitals brings, so the crystal may be unstable against one.", "The values with spin–orbit coupling rest on a further run, with no atom moved. All the others leave it out.", "The hull is built from a list of measured and predicted phases of these elements, in the same method. Most of those were relaxed by a learned potential and then loosely by DFT, which in a few left the potential's cell as it was.", "A label such as S1 counts that element's sites, in the structure's order.", "Our list of phases has no other structure of this formula, so none was compared.", "Ho is calculated as trivalent, with its 4f electrons held in the core, so their moment and levels are left out. Its PAW file is pslibrary's, regenerated with an added f projector that was set by agreement with VASP.", "Holding 4f in the core leaves false steps in formation energy from one lanthanide to the next. The energy above the hull mostly cancels these steps. A frozen 4f shell overstates the lanthanides' contraction. In our r²SCAN tests against measured cells, insulators' volumes were typically 2% too large with Pr or Nd and 1 to 2% too small with Dy to Tm, against 0.5% too large with Y, La or Lu.", "The gap in r²SCAN is typically 20 to 30% too narrow, by our tests.", "Its values with spin–orbit coupling are our DFT code's without it, plus the changes that VASP finds in r²SCAN, since our DFT code can't add it with our PAW files that hold 4f electrons in the core."], "values": {"formation_energy_eV_per_atom": -1.8, "energy_above_hull_meV_per_atom": 20, "band_gap_eV": 1.16, "gap_is_direct": true, "least_direct_gap_eV": 1.16, "density_g_per_cm3": 4.42, "volume_Å3_per_atom": 23.51, "magnetic_order_without_4f_moments": "none", "formation_energy_with_spin_orbit_eV_per_atom": -1.794, "band_gap_with_spin_orbit_eV": 1.1, "least_direct_gap_with_spin_orbit_eV": 1.1, "dimensions_of_bonding": 3, "is_polar": false, "nearest_neighbours_Å": {"Sn–S": 2.6, "Ho–S": 2.71, "Na–S": 2.89}, "neighbours": {"Na": "6 S (4 at 2.89 and 2 at 2.91 Å) [NaS₆ octahedron, angles 80 to 100°]", "Ho": "6 S (2 at 2.71 and 4 at 2.74 Å) [HoS₆ octahedron, angles 83 to 97°]", "Sn": "6 S at 2.60 Å [SnS₆ octahedron]", "S1": "3 Ho at 2.71 Å and 3 Na at 2.91 Å", "S2": "1 Sn at 2.60 Å, 2 Ho at 2.74 Å and 2 Na at 2.89 Å"}, "shortest_distances_of_other_pairs_Å": {"Na–Na": 3.9, "Ho–Ho": 3.9, "Ho–Sn": 3.9}, "lowest_mixture_of_other_formulas": [{"formula": "NaHoS2", "space_group": "R-3m", "share_of_atoms": 0.8, "formation_energy_eV_per_atom": -2.152, "structure_is_from": "the Materials Project"}, {"formula": "SnS2", "space_group": "P-3m1", "share_of_atoms": 0.2, "formation_energy_eV_per_atom": -0.492, "structure_is_from": "the Materials Project"}], "energy_above_that_mixture_meV_per_atom": 20}, "structure": {"cell": {"a": 7.809, "c": 20.034}, "sites": [["Na", "9d", 0.5, 0, 0.5], ["Ho", "9e", 0.5, 0, 0], ["Sn", "3a", 0, 0, 0], ["S", "6c", 0, 0, 0.2584], ["S", "18h", 0.1585, 0.8415, 0.0734]], "relaxed_in": "r²SCAN", "before_relaxation": {"source": "a calculated one from the Alexandria database", "space_group": "R-3m", "cell": {"a": 7.843, "c": 20.293}, "sites": [["Na", "9d", 0.5, 0, 0.5], ["Ho", "9e", 0.5, 0, 0], ["Sn", "3a", 0, 0, 0], ["S", "6c", 0, 0, 0.259], ["S", "18h", 0.159, 0.841, 0.0731]]}}, "notes_on_the_results": {"notes": ["Through its 6 S, Na shares edges with 4 Na, 4 Ho and 2 Sn, and corners with 6 Ho. Through its 6 S, Ho shares edges with 4 Na, 4 Ho and 2 Sn, and corners with 6 Na. Through its 6 S, Sn shares edges with 6 Na and 6 Ho.", "The formation energy is relative to bcc Na, hcp Ho (taken without spin, though weak 5d moments would lower that metal by about 20 meV per atom in r²SCAN with 4f frozen), grey Sn and orthorhombic S₈.", "No moments survive from a start with parallel spins.", "The band gap is direct, at Γ.", "In VASP's r²SCAN, the gap with spin–orbit coupling is 1.11 eV, against 1.16 eV without it."]}, "run_times": {"relaxation_and_ground_state": ["The learned potential PET-OMat, first guess at the structure, which DFT may not use (15 atoms): 13 s on 4 vCPUs (AMD EPYC).", "Our DFT code, r²SCAN single point, 2 runs (15 atoms): 8 s (5×5×5 k-mesh) and 9 s (3×3×3 k-mesh, spin-polarised) on 4 vCPUs (AMD EPYC).", "Our DFT code, r²SCAN relaxation (15 atoms, 3×3×3 k-mesh, 5 steps): 8 s on 4 vCPUs (AMD EPYC).", "Our DFT code, r²SCAN single point with band energies, 2 runs (15 atoms, 3×3×3 k-mesh): 5 s (bands at 3 k-points) and 10 s (bands at 38 k-points) on 4 vCPUs (AMD EPYC)."]}}